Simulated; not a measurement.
{"formula": "AgZnF3", "space_group": "R-3c", "property": "spin–orbit splittings at the band edges", "method": {"name": "r²SCAN with spin–orbit coupling", "program": "dft", "known_error": "In our tests on 11 semiconductors with no atom heavier than tellurium, r²SCAN's split-off energies were typically 5% under the measured ones (in Carrier and Wei, arXiv:cond-mat/0403409), while its gaps are usually too narrow, and its spin splittings have had only one test against measurement (Sakano et al., arXiv:1205.3005)."}, "notes": ["The bands, and so the gap, were made self-consistent with spin–orbit coupling, with no atom moved.", "The crystal has an inversion, which with time reversal keeps every level twofold, so no band's spins are split.", "Coordinates of k are in the reciprocal axes of the conventional cell.", "The remaining notes are on the crystal's structure and ground state.", "r²SCAN puts Cu's and Ag's filled d levels too high, so such a compound's gap is typically 1 to 2 eV too narrow, and can close."], "caution": "The crystal's structure or ground state is in some doubt; see the notes after the results.", "values": {"r²SCAN_gap_without_the_coupling_eV": 2.19, "r²SCAN_gap_with_the_coupling_eV": 2.05, "valence_top_at": "near k = (0.08, 0.46, 0.97)", "conduction_bottom_at": "Γ", "valence_spin_splitting_meV": 0, "valence_spin_splitting_coefficient_α_eV_Å": 0, "conduction_spin_splitting_meV": 0, "conduction_spin_splitting_coefficient_α_eV_Å": 0}, "structure": {"cell": {"a": 5.628, "c": 13.583}, "sites": [["Ag", "6a", 0, 0, 0.25], ["Zn", "6b", 0, 0, 0], ["F", "18e", 0.4259, 0, 0.25]], "relaxed_in": "r²SCAN", "starting_structure": "a calculated one from the Alexandria database"}, "ground_state": {"method": "r²SCAN", "program": "dft", "energy_above_hull_meV_per_atom": 0, "magnetic_order": "none"}, "notes_on_the_results": {"notes": ["Without the coupling, neither edge is a threefold level that lies clear of the other bands, so no split-off energy is given.", "The remaining notes are on the crystal's structure and ground state.", "Learned potentials relaxed some other structures of this formula and put them higher, and DFT didn't calculate them, so one may still be lower."]}, "run_times": {"this_property": ["r²SCAN+SOC single point with band energies (10 atoms, 4×4×4 k-mesh, with a search for the band edges over many further k-points): 8 s on 16 vCPUs (AMD EPYC)."]}}